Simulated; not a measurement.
{"material": "amorphous SiO₂/largely crystalline HfO₂ with an oxide layer of 75% Zr and 25% Ce", "family": "dipole layers between amorphous silica and largely crystalline hafnia", "design": {"dopant": "Ce", "codopant": "Zr", "share": 75}, "added_cations_1e14_per_cm2": {"Ce": 1.81, "Zr": 5.44}, "method": "Learned potentials made this structure. NEP89 quenched the two films, and PET-MAD relaxed them, and then, with every mass set to 25 u, melted the middle of the stack at 5000 K, held it at 3200 K for 4.5 ps, cooled it to 1400 K in 9 ps and then to 100 K, and relaxed it. r²SCAN at 500 eV (PAW, Γ point, dipole correction) then relaxed it for up to 12 steps, towards 0.12 eV/Å. Atoms tagged 0 stayed where the potentials put them, and those tagged 2 moved as one body. The undoped stacks' and crystalline oxides' values were calculated beforehand in the DFT code, with the same PAW files. A threshold shift is the vacuum step of a blank, which is the same stack with a layer of HfO₂, less this stack's.", "check_against_measurements": "This method missed its check: for six elements, differences between mean shifts were 0.32 V off, where 0.25 was allowed and predicting no change gives 0.44. That supports a large change's direction, and not its size. The other quantities are unchecked. No measured shift was compared for Ce. No measured shift was compared for Zr.", "limits": "There is no silicon channel, gate metal or fixed charge, and the layer was put at the interface by hand. The potentials have no explicit long-range electrostatics. PET-MAD's energies favour large dipoles more than r²SCAN's do, so it probably exaggerates differences between layers. The slab's free faces can set its gap. The melt's height is fixed by an assumed volume for each oxide, which the added thickness mostly repeats.", "note": "This is one small glass. Its step scatters from glass to glass by 0.6 to 1.2 V, depending on the layer, so only the mean of many is a prediction. A state's shares are as the DFT code divides it among the atoms, and another division would give other shares.", "zero_of_the_shifts": "The blank only adds HfO₂ to HfO₂, which should shift nothing, yet its vacuum step lies 0.26 ± 0.05 V from that of the stack with no layer, for an unknown cause. So the zero of these shifts is unsure by about that much, and those from the blank were mostly more negative than the measured ones.", "threshold_shift_of_all_cells_V": {"mean": -0.289, "standard_error": 0.06, "cells": 124, "mean_from_the_stack_with_no_layer": -0.02}, "r2SCAN": {"vacuum_step_hafnia_less_silica_eV": -0.879, "slab_gap_eV": 1.509, "highest_filled_state_shares": {"O": 0.96, "Si": 0.0, "Hf": 0.03, "Ce": 0.0, "Zr": 0.01}, "lowest_empty_state_shares": {"O": 0.04, "Si": 0.0, "Hf": 0.0, "Ce": 0.96, "Zr": 0.0}, "threshold_shift_V": 0.332, "largest_force_left_eV_per_angstrom": 0.089, "dopants": {"Ce": {"effective_coordination_number": 4.73, "oxygen_bond_angstrom": 2.196, "share_of_its_oxygens_on_Si": 0.45, "share_of_its_oxygens_on_Hf": 0.55}, "Zr": {"effective_coordination_number": 5.08, "oxygen_bond_angstrom": 2.05, "share_of_its_oxygens_on_Si": 0.3, "share_of_its_oxygens_on_Hf": 0.63}}, "Si_O_Si_bridges": 38, "oxygens_on_one_Si": 20, "O_O_bonds": 0}, "structure_from_the_learned_potentials": {"cell_angstrom": [10.5, 10.5, 29.0], "elements": "O O Si Si O O O O O Si O O O Si Si Si O O Si O Si O O Si O Si O Si O O O O O O O Si Si O Si O Si Si Si O O O Si Si O Si O O O O Si O O Si O O O O O O Si O O O O O Si O Hf O O O O Hf Hf Hf O O O O O Hf O Hf O Hf O O O O Hf Hf O O Hf O O O Hf Hf Hf O O O O Hf O O Hf O O Hf Hf O O O O O O O O Hf O Hf O O O O Hf O O O Hf Hf O Hf O O Hf O O O O O Ce Zr O Zr O O O O O O Zr O Ce Zr O O Zr O Zr O", "tags": "010111000101001111101011001110110110000000100001010000011011101101010011221212221111212121112222121211121222112221121122122111121112122122211212111111111111111111111111", "positions_angstrom": [[4.548, 9.423, 6.095], [9.825, 3.498, 9.159], [1.286, 8.733, 8.704], [0.405, 2.354, 9.63], [0.254, 0.771, 15.367], [4.411, 8.808, 10.787], [8.358, 1.677, 8.266], [8.595, 7.397, 7.559], [8.01, 4.345, 7.371], [4.945, 5.442, 9.736], [7.079, 8.586, 5.606], [10.331, 1.11, 10.468], [4.397, 6.359, 8.482], [4.321, 5.8, 6.986], [4.921, 7.571, 11.693], [10.49, 1.611, 16.722], [9.167, 9.187, 9.707], [7.282, 4.736, 14.798], [7.443, 6.232, 10.945], [0.946, 1.65, 8.248], [9.366, 7.674, 9.023], [2.76, 8.645, 8.017], [5.952, 1.522, 9.496], [6.502, 5.438, 16.029], [8.089, 6.135, 5.379], [7.242, 4.876, 6.026], [6.536, 7.47, 11.497], [4.496, 2.251, 9.519], [1.742, 3.509, 14.265], [6.336, 0.711, 5.124], [4.324, 6.113, 11.081], [1.439, 3.184, 10.547], [6.229, 2.314, 7.163], [6.546, 5.448, 9.821], [3.448, 1.609, 15.606], [0.662, 1.818, 6.637], [0.393, 9.435, 6.03], [3.767, 2.085, 8.097], [6.037, 2.273, 5.565], [2.039, 2.406, 6.061], [8.977, 3.139, 7.834], [6.831, 1.205, 8.164], [9.408, 10.337, 10.882], [0.237, 0.528, 5.731], [6.647, 10.227, 7.542], [4.456, 2.57, 5.424], [3.451, 2.866, 6.68], [7.444, 1.191, 12.731], [1.895, 8.942, 5.588], [3.175, 3.026, 14.795], [9.952, 2.892, 6.552], [6.951, 3.549, 5.054], [3.434, 4.455, 6.962], [9.718, 8.455, 5.436], [8.378, 7.651, 5.972], [4.456, 3.875, 9.869], [3.629, 1.515, 10.643], [3.227, 8.516, 6.443], [8.02, 0.559, 11.346], [0.04, 3.207, 16.512], [1.844, 5.992, 15.565], [3.613, 6.975, 6.115], [4.328, 7.694, 13.159], [3.951, 2.718, 13.373], [6.135, 9.835, 6.045], [8.765, 6.683, 10.153], [0.512, 7.299, 8.881], [5.899, 0.75, 12.75], [0.296, 9.447, 7.643], [5.799, 5.492, 6.42], [8.048, 4.272, 13.414], [1.553, 9.479, 10.103], [1.466, 0.088, 22.417], [5.3, 8.842, 21.937], [0.278, 8.362, 17.51], [0.097, 0.092, 23.889], [0.809, 7.006, 20.317], [9.303, 1.838, 23.517], [1.465, 7.088, 22.415], [9.303, 8.837, 23.519], [2.284, 8.682, 18.798], [7.34, 9.259, 17.509], [3.771, 0.593, 20.133], [5.33, 6.375, 15.455], [5.346, 7.091, 23.895], [8.928, 7.693, 17.028], [8.157, 0.088, 23.945], [6.765, 5.203, 19.23], [2.578, 1.838, 22.133], [0.266, 4.689, 15.282], [6.227, 4.329, 17.222], [9.062, 10.33, 19.68], [0.098, 7.091, 23.89], [8.157, 3.589, 23.944], [4.05, 8.837, 23.52], [6.714, 7.088, 22.422], [8.935, 7.902, 19.096], [0.05, 5.344, 21.932], [4.603, 0.593, 14.194], [7.826, 1.839, 22.133], [2.12, 5.801, 12.789], [9.882, 2.93, 19.517], [8.391, 1.676, 19.298], [1.465, 3.588, 22.416], [3.234, 5.403, 19.69], [8.157, 7.088, 23.946], [5.346, 0.09, 23.894], [7.826, 5.339, 22.132], [8.916, 1.271, 17.231], [5.257, 1.986, 19.817], [7.828, 8.838, 22.133], [5.346, 3.59, 23.896], [4.05, 5.338, 23.522], [1.451, 5.389, 18.423], [1.839, 3.656, 20.274], [4.05, 1.837, 23.522], [7.294, 8.979, 19.551], [6.706, 7.01, 20.208], [0.051, 8.843, 21.933], [5.3, 5.343, 21.938], [1.013, 8.373, 14.129], [0.097, 3.59, 23.888], [2.905, 3.589, 23.944], [6.431, 1.725, 18.164], [1.049, 1.208, 17.873], [2.042, 1.687, 19.477], [7.032, 3.308, 20.209], [6.715, 0.087, 22.422], [6.661, 0.357, 20.307], [6.112, 1.718, 15.453], [3.8, 6.487, 18.032], [2.905, 0.088, 23.944], [10.479, 4.908, 19.746], [0.05, 1.843, 21.931], [2.579, 8.839, 22.129], [1.296, 0.009, 20.349], [9.302, 5.338, 23.518], [6.714, 3.589, 22.422], [5.299, 1.844, 21.938], [5.013, 2.675, 16.838], [3.62, 7.043, 20.644], [2.904, 7.088, 23.943], [0.243, 8.844, 19.604], [2.578, 5.339, 22.131], [3.731, 2.256, 18.365], [8.222, 0.535, 14.038], [3.974, 4.028, 15.768], [4.821, 4.208, 19.575], [5.145, 8.044, 16.804], [7.423, 0.214, 15.986], [10.043, 9.717, 12.218], [1.924, 7.116, 17.317], [8.7, 5.241, 19.057], [7.13, 6.536, 17.149], [3.101, 10.31, 13.113], [9.614, 4.347, 13.728], [9.738, 6.104, 16.23], [5.632, 9.745, 15.376], [10.152, 9.785, 14.196], [3.152, 8.204, 15.996], [2.666, 4.051, 12.018], [3.71, 8.962, 20.105], [5.275, 8.896, 18.885], [7.731, 5.302, 12.209], [2.606, 7.282, 14.17], [7.595, 2.809, 12.874], [3.085, 10.178, 11.173], [8.768, 8.996, 15.451]]}, "structure_after_r2SCAN": {"cell_angstrom": [10.5, 10.5, 29.0], "elements": "O O Si Si O O O O O Si O O O Si Si Si O O Si O Si O O Si O Si O Si O O O O O O O Si Si O Si O Si Si Si O O O Si Si O Si O O O O Si O O Si O O O O O O Si O O O O O Si O Hf O O O O Hf Hf Hf O O O O O Hf O Hf O Hf O O O O Hf Hf O O Hf O O O Hf Hf Hf O O O O Hf O O Hf O O Hf Hf O O O O O O O O Hf O Hf O O O O Hf O O O Hf Hf O Hf O O Hf O O O O O Ce Zr O Zr O O O O O O Zr O Ce Zr O O Zr O Zr O", "tags": "010111000101001111101011001110110110000000100001010000011011101101010011221212221111212121112222121211121222112221121122122111121112122122211212111111111111111111111111", "positions_angstrom": [[4.548, 9.423, 6.095], [9.827, 3.477, 9.165], [1.286, 8.733, 8.704], [0.317, 2.249, 9.639], [0.202, 0.348, 15.244], [4.533, 8.658, 10.863], [8.358, 1.677, 8.266], [8.595, 7.397, 7.559], [8.01, 4.345, 7.371], [4.922, 5.423, 9.734], [7.079, 8.586, 5.606], [10.08, 1.029, 10.366], [4.397, 6.359, 8.482], [4.321, 5.8, 6.986], [4.969, 7.414, 11.802], [10.425, 1.077, 16.657], [9.125, 9.082, 9.638], [7.312, 4.195, 14.596], [7.47, 6.036, 10.95], [0.946, 1.65, 8.248], [9.358, 7.582, 9.023], [2.76, 8.645, 8.017], [5.958, 1.519, 9.496], [6.53, 4.794, 15.856], [8.089, 6.135, 5.379], [7.242, 4.876, 6.026], [6.594, 7.2, 11.705], [4.502, 2.237, 9.511], [1.704, 3.014, 14.171], [6.336, 0.711, 5.124], [4.343, 6.036, 11.106], [1.378, 2.915, 10.64], [6.229, 2.314, 7.163], [6.523, 5.404, 9.775], [3.306, 1.076, 15.535], [0.662, 1.818, 6.637], [0.393, 9.435, 6.03], [3.767, 2.085, 8.097], [6.037, 2.273, 5.565], [2.039, 2.406, 6.061], [8.977, 3.139, 7.834], [6.831, 1.205, 8.164], [9.309, 10.188, 10.828], [0.237, 0.528, 5.731], [6.647, 10.227, 7.542], [4.456, 2.57, 5.424], [3.451, 2.866, 6.68], [7.268, 0.778, 12.702], [1.895, 8.942, 5.588], [3.093, 2.55, 14.836], [9.952, 2.892, 6.552], [6.951, 3.549, 5.054], [3.434, 4.455, 6.962], [9.718, 8.455, 5.436], [8.378, 7.651, 5.972], [4.432, 3.851, 9.853], [3.679, 1.511, 10.68], [3.227, 8.516, 6.443], [7.842, 0.167, 11.313], [-0.079, 2.678, 16.464], [1.665, 5.498, 15.348], [3.613, 6.975, 6.115], [4.284, 7.536, 13.242], [4.023, 2.47, 13.485], [6.135, 9.835, 6.045], [8.762, 6.578, 10.15], [0.512, 7.299, 8.881], [5.721, 0.316, 12.727], [0.296, 9.447, 7.643], [5.799, 5.492, 6.42], [8.04, 3.793, 13.192], [1.602, 9.487, 10.092], [1.365, -0.883, 22.27], [5.2, 7.872, 21.791], [0.258, 7.629, 17.366], [-0.003, -0.879, 23.743], [0.674, 6.058, 20.176], [9.202, 0.867, 23.371], [1.364, 6.117, 22.269], [9.202, 7.866, 23.373], [2.182, 7.797, 18.795], [7.297, 8.589, 17.412], [3.702, -0.472, 20.068], [5.234, 5.59, 15.305], [5.245, 6.12, 23.749], [8.9, 7.138, 16.77], [8.057, -0.883, 23.799], [6.764, 4.263, 19.136], [2.477, 0.867, 21.987], [0.148, 4.094, 15.126], [6.35, 3.662, 17.044], [8.996, 9.431, 19.582], [-0.002, 6.12, 23.744], [8.057, 2.618, 23.798], [3.95, 7.866, 23.374], [6.614, 6.118, 22.275], [8.888, 7.023, 18.862], [-0.05, 4.373, 21.786], [4.535, 0.05, 14.257], [7.725, 0.868, 21.987], [2.164, 5.425, 12.672], [9.802, 2.084, 19.508], [8.378, 0.808, 19.271], [1.365, 2.618, 22.27], [3.189, 4.482, 19.387], [8.056, 6.116, 23.8], [5.246, -0.881, 23.748], [7.726, 4.368, 21.986], [8.901, 0.632, 17.198], [5.21, 0.858, 19.683], [7.728, 7.867, 21.987], [5.246, 2.619, 23.75], [3.949, 4.367, 23.376], [1.414, 4.593, 18.22], [1.816, 2.755, 20.078], [3.95, 0.866, 23.376], [7.264, 8.044, 19.392], [6.668, 6.064, 20.069], [-0.05, 7.872, 21.787], [5.199, 4.372, 21.792], [0.88, 7.99, 13.992], [-0.003, 2.619, 23.742], [2.804, 2.618, 23.798], [6.418, 0.826, 18.01], [0.998, 0.588, 17.752], [1.993, 0.763, 19.396], [6.9, 2.38, 20.1], [6.614, -0.884, 22.276], [6.576, -0.623, 20.172], [5.928, 1.2, 15.462], [3.76, 5.746, 17.87], [2.805, -0.883, 23.798], [10.444, 4.07, 19.576], [-0.05, 0.872, 21.785], [2.478, 7.868, 21.983], [1.134, -0.857, 20.211], [9.201, 4.367, 23.372], [6.613, 2.618, 22.275], [5.198, 0.873, 21.792], [4.883, 2.142, 16.942], [3.544, 6.011, 20.504], [2.804, 6.117, 23.797], [0.162, 7.945, 19.502], [2.477, 4.368, 21.985], [3.698, 1.192, 18.301], [8.045, 0.154, 14.02], [3.688, 3.454, 16.034], [4.78, 3.291, 19.026], [5.135, 7.327, 16.582], [7.287, -0.287, 16.038], [10.051, 9.584, 12.109], [1.912, 6.392, 17.187], [8.663, 4.343, 18.848], [7.11, 5.987, 16.852], [2.971, 10.104, 13.023], [9.609, 3.706, 13.502], [9.551, 5.541, 15.874], [5.57, 9.19, 15.359], [10.027, 9.431, 14.073], [3.085, 7.592, 15.924], [2.771, 3.628, 12.041], [3.737, 7.92, 19.988], [5.269, 7.943, 18.736], [7.81, 4.918, 12.045], [2.452, 6.9, 14.042], [7.418, 2.397, 12.674], [3.212, 10.075, 11.132], [8.693, 8.582, 15.34]]}, "run_times": ["melt and quench of 2 cells with the learned potential PET-MAD, 64 runs (168 atoms): 2,177 to 7,781 s each on 4 vCPUs (AMD EPYC, Intel Xeon).", "r²SCAN relaxation, 128 runs (168 atoms): 385 to 3,536 s each on 16 vCPUs (AMD EPYC, Intel Xeon).", "HSE06 single point, 4 runs (168 atoms): 550 to 2,776 s each on 16 vCPUs (AMD EPYC, Intel Xeon)."]}